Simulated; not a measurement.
{"formula": "V6CrAl", "space_group": "Amm2", "property": "a calculation that gave no result", "of": {"calculation": "magnetocrystalline anisotropy", "settings": {"functional": "r2SCAN", "self-consistent": false}}, "method": {"name": "magnetocrystalline anisotropy, for the crystal as relaxed in r²SCAN", "program": "dft"}, "notes": ["The remaining notes are on the crystal's structure and ground state.", "r²SCAN puts the magnetic metals Cr, Fe and Co too low in energy beside many of their compounds, so one that has been made can seem unstable, most of all where that element is among its competing phases."], "caution": "The crystal's structure or ground state is in some doubt; see the notes after the results.", "structure": {"cell": {"a": 4.149, "b": 5.977, "c": 8.527}, "sites": [["V", "2a", 0, 0, 0], ["V", "2b", 0.5, 0, 0.2568], ["V", "4d", 0, 0.2293, 0.2584], ["V", "4e", 0.5, 0.2438, 0.5065], ["Cr", "2a", 0, 0, 0.516], ["Al", "2b", 0.5, 0, 0.7593]], "relaxed_in": "r²SCAN", "starting_structure": "a calculated one from the Alexandria database"}, "ground_state": {"method": "r²SCAN", "program": "dft", "energy_above_hull_meV_per_atom": 76, "magnetic_order": "antiferromagnetic", "kind_of_order_is_decided_in_this_method": false}, "notes_on_the_results": {"notes": ["The anisotropy is not settled, since the spins' response to spin–orbit coupling comes out unstable. An unstable response may be the method's fault, or the calculated collinear order may be no minimum.", "The remaining notes are on the crystal's structure and ground state.", "Another structure of this formula, one from Alexandria in space group Pm-3, lies 13 meV per atom below the crystal.", "The magnetic order is undecided, since the lowest states are too close to rank with confidence. DFT often gives a metal weak moments that the real one lacks, so this one's may not be real."]}, "run_times": {"this_calculation": ["r²SCAN single point with force-theorem magnetic anisotropy, stopped by an error, 3 runs (16 atoms, 250 k-points, spin-polarised): 3.2 to 9.5 min each on 16 vCPUs (Intel Xeon), summing to 17 min."]}}